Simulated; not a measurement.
{"formula": "SrMgSi2P4", "space_group": "I-4", "property": "orbital make-up of the electronic states", "method": {"name": "r²SCAN, with Löwdin's projections of the states", "program": "our DFT code", "known_error": "In our tests on 61 crystals, our DFT code and VASP agreed within 0.05 eV on a centre and 1 point on a share nine times in ten, but another choice of orbitals often changes a share by 10 to 60% of itself, and typically moves a centre by 0.1 eV, or by 0.3 for an early metal's d and 0.7 for a metal's p."}, "notes": ["Our DFT code projects the states on free atoms' orbitals, made orthogonal by Löwdin's method, and our own script averages over energy, so counts and shares are approximate.", "A shell's centre is the mean energy of the middle 80% of its filled states, over all its element's atoms, and its marks are the means around their 10% and 90% points. Its count includes its share of the bonds, so a formally empty shell has one too.", "Energies are from the valence-band top, and states are counted down to −17 eV. A shell may have gaps between its marks, so its centre is a mean and needn't be a level. Weight in a distant band can pull a mark far out, and the centre too.", "The shares of the highest filled and the lowest empty state are means over any states that are degenerate with them. Those within 0.3 eV can differ, since a flatter band nearby can outweigh that state.", "The empty d shell of Sr is projected on for the shares, and not for the counts.", "The d shell of Sr is wide enough to take in part of the neighbours' states, so its weight in the filled states can be too high.", "The remaining notes are on the crystal's structure and ground state.", "The gap in r²SCAN is typically 20 to 30% too narrow, by our tests."], "caution": "Some of these results are doubtful; see the notes after them.", "structure": {"cell": {"a": 6.425, "c": 8.398}, "sites": [["Sr", "2a", 0, 0, 0], ["Mg", "2c", 0, 0.5, 0.25], ["Si", "2b", 0, 0, 0.5], ["Si", "2d", 0, 0.5, 0.75], ["P", "8g", 0.1786, 0.229, 0.6436]], "relaxed_in": "r²SCAN", "starting_structure": "a calculated one from the Open Quantum Materials Database"}, "values": {"filled_shells": {"Si 3p": {"electrons_per_atom": 2.5, "centre_eV": null, "lower_mark_eV": null, "upper_mark_eV": -1.9}, "P 3p": {"electrons_per_atom": 4.2, "centre_eV": -2.43, "lower_mark_eV": -6.0, "upper_mark_eV": -0.6}}, "shares_within_0.3_eV_of_the_valence_band_top_percent": {"P 3p": 88, "Si 3p": 3, "Sr 4d": 3, "the rest": 6}, "shares_within_0.3_eV_of_the_conduction_band_bottom_percent": {"Si 3p": 27, "P 3p": 16, "Sr 4d": 5, "the rest": 53}, "shares_of_the_highest_filled_state_percent": {"P 3p": 91, "Si 3p": 3, "the rest": 6}, "shares_of_the_lowest_empty_state_percent": {"Si 3p": 31, "P 3p": 9, "Sr 4d": 2, "the rest": 57}}, "ground_state": {"method": "r²SCAN", "program": "our DFT code", "energy_above_hull_meV_per_atom": 85, "magnetic_order": "none"}, "notes_on_the_results": {"notes": ["Part of Si 3p lies far down, among the s bands, which pull its lower mark down to −10.6 eV, and can pull its centre too, which comes out at −5.42 eV, so neither is given as a value.", "The rest of the states lies in shells that aren't named, such as most elements' outer s, or in no orbital, as between the atoms. At the conduction-band bottom it is so large that the named shells are a poor description. Most metals' empty p shells aren't projected on, so their neighbours' counts and shares take in part of that weight."]}, "run_times": {"this_property": ["Our DFT code, r²SCAN single point with density of states, 2 runs (8 atoms, 6×6×6 k-mesh, 12×12×12 k-mesh for the density of states): 21 to 27 s each on 16 vCPUs.", "Of these, the runs added for the analysis of the shells (methods run: r²SCAN) used 5.6 vCPU-minutes.", "Of these, the runs added for the analysis of the band edges (methods run: r²SCAN) used 7.2 vCPU-minutes.", "A calculation may also rest on runs that weren't added for it."]}}